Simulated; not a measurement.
{"formula": "Rb3PuNb2O8", "space_group": "P-3m1", "property": "magnetic ground state among collinear orders", "method": {"name": "r²SCAN+U (U = 1 eV on Pu)", "program": "dft", "known_error": "Our tests don't give its error for the magnetic order of a compound of Np or Pu, and it can choose the wrong order, or give one to a crystal that really has none."}, "notes": ["The moments are spins alone, and a site's is that within a sphere whose radius is about 0.4 of its atom's shortest bond.", "The values with spin–orbit coupling rest on a further run, with no atom moved and the spins started along c. All the others leave it out. A small change in an actinide's spin doesn't show that the coupling matters little.", "The moments on plutonium are the spins alone, without the orbital moment, which opposes the spin and is usually as large or larger. The real moments on plutonium, and their order, may be quite different, or they may vanish. With five 5f electrons plutonium's real moment is about 1 μB at most, and with six it is zero, so a larger spin here doesn't mean a larger real moment.", "With spin–orbit coupling a gap in r²SCAN+U is usually too narrow, so it needn't be nearer the real one than the gap without.", "The nearest spins form triangles, whose three spins can't all be opposed. So a non-collinear order, which this search leaves out, may be lower."], "caution": "Some of these results are doubtful; see the notes after them.", "values": {"magnetic_order": "antiferromagnetic", "kind_of_order_is_decided_in_this_method": false, "net_moment_μB_per_formula_unit": 0.0, "site_moments_μB": {"Pu": [4.4, -4.4]}, "with_spin_orbit": {"sizes_of_spin_moments_μB": {"Pu": 4.25}}, "without_it_on_the_same_k_points": {"sizes_of_spin_moments_μB": {"Pu": 4.4}}, "list_of_orders": [{"order": "the ground state's order (spins opposed in none of the Pu–Pu pairs at 6.25 Å, all at 6.27 Å and all at 7.97 Å)", "energy_meV_per_magnetic_atom": -0.3}, {"order": "spins opposed in none of the Pu–Pu pairs at 6.25 Å, all at 6.27 Å and none at 7.97 Å", "energy_meV_per_magnetic_atom": -0.3}, {"order": "parallel spins", "energy_meV_per_magnetic_atom": 0}, {"order": "spins opposed in none of the Pu–Pu pairs at 6.25 Å, none at 6.27 Å and all at 7.97 Å", "energy_meV_per_magnetic_atom": 0.0}, {"order": "spins opposed in all of the Pu–Pu pairs at 6.25 Å, half at 6.27 Å and none at 7.97 Å", "energy_meV_per_magnetic_atom": 0.1}]}, "structure": {"cell": {"a": 6.263, "c": 7.972}, "sites": [["Rb", "1a", 0, 0, 0], ["Rb", "2d", "1/3", "2/3", 0.3225], ["Pu", "1b", 0, 0, 0.5], ["Nb", "2d", "1/3", "2/3", 0.766], ["O", "2d", "1/3", "2/3", 0.9904], ["O", "6i", 0.1722, 0.8278, 0.6806]], "relaxed_in": "r²SCAN+U (U = 1 eV on Pu)", "starting_structure": "a calculated one from the Alexandria database"}, "ground_state": {"method": "r²SCAN+U", "program": "dft", "energy_above_hull_meV_per_atom": 3}, "notes_on_the_results": {"notes": ["By their coarse meshes of k-points, the list's energies can be several meV off.", "The lowest orders that were compared lie within 1 meV per magnetic atom of each other, so in this method the crystal would order only below about 10 K, if at all, unless other pairs of spins couple more strongly.", "The magnetic order is undecided, since the lowest states are too close to rank with confidence. One of them has a net moment of 5.0 μB per formula unit, and the values are for another. Spins are opposed in 2/3 of the Pu–Pu pairs at 6.26 Å and in all at 7.97 Å. The spins form alternating (011) layers, 4.5 Å apart. With its spins parallel, the net moment is 5.00 μB per formula unit, which counts the spin outside the spheres too.", "This is the lowest state found from six collinear starts. The list's distances and energies, per Pu, are from rougher runs with fewer k-points, on the structure relaxed from parallel spins. With the full k-points, and relaxed only where that promised a gain, this state lies 0.3 meV per Pu below parallel spins. Relaxing this order promised next to no gain, so its structure is the one to which the parallel start relaxed. The gap depends on the order: in r²SCAN+U and on the same k-points, another state, with a net moment of 5.0 μB per formula unit, has a gap that is 0.13 eV narrower. The list leaves out further states, from +0.1 up.", "An order of the f orbitals strains the crystal by up to 0.4% and shifts atoms by up to 0.02 Å, which is averaged out in the structure that is given. Before that averaging, Pu has 6 O (4 at 2.35 and 2 at 2.38 Å).", "The electrons with a U may settle in several states, and this is the lowest that a search found in this cell. The orbitals with a U have less symmetry than the starting structure, and the atoms were free to follow."]}}